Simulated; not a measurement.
{"formula": "Ba4Mg3In2", "space_group": "C2/m", "property": "magnetic ground state among collinear orders", "method": {"name": "r²SCAN", "program": "dft", "known_error": "On metals with no moment on V to Ni or in an f shell in our tests, it told rightly whether a magnet has a net moment or is an antiferromagnet in 4 of 7, gave moments to 7 of 18 that have no magnetic order, and made weak magnets' moments several times too large. Its competing phases and elements may have used any of our builds. Put on one zero, their energies agreed within 0.13 meV per atom in nine of ten, but about one magnetic run in fifty ended in another state."}, "notes": ["The moments are spins alone, and a site's is that within a sphere whose radius is about 0.4 of its atom's shortest bond.", "A label such as Mg1 counts that element's sites, in the structure's order."], "caution": "Some of these results are doubtful; see the notes after them.", "values": {"magnetic_order": "ferromagnetic", "kind_of_order_is_decided_in_this_method": false, "net_moment_μB_per_formula_unit": 0.51, "magnetisation_T": 0.017, "site_moments_μB": {"Mg1": 0.09, "Mg2": 0.03}, "spin_polarisation_at_fermi_level_percent": -3, "list_of_orders": [{"order": "parallel spins", "energy_meV_per_magnetic_atom": 0}, {"order": "no moments", "energy_meV_per_magnetic_atom": 61}]}, "structure": {"cell": {"a": 18.167, "b": 4.94, "c": 8.188, "beta": 106.64}, "sites": [["Ba", "4i", 0.2313, 0, 0.189], ["Ba", "4i", 0.4167, 0, 0.6236], ["Mg", "2a", 0, 0, 0], ["Mg", "4i", 0.0818, 0, 0.7151], ["In", "4i", 0.4041, 0, 0.0535]], "relaxed_in": "r²SCAN", "starting_structure": "a calculated one from the Alexandria database"}, "ground_state": {"method": "r²SCAN", "program": "dft", "energy_above_hull_meV_per_atom": 75}, "notes_on_the_results": {"notes": ["By their coarse meshes of k-points, the list's energies can be several meV off.", "The polarisation is averaged over about 0.1 eV, and is negative since it favours the minority spin.", "The magnetic order is undecided, since no order with opposed spins was tried. The values are for parallel spins. DFT often gives a metal weak moments that the real one lacks, so this one's may not be real.", "This is the lowest state found from two collinear starts. The list's distances and energies, per magnetic atom, are from rougher runs with fewer k-points, on the structure relaxed from parallel spins. With the two compared states relaxed and with the full k-points, the best other state lies 52 meV per magnetic atom higher. Most of the moment lies outside the spheres of the atoms that count as magnetic, so these energies aren't couplings between those atoms' spins. The atoms that count as magnetic here are 1/3 of the Mg."]}}